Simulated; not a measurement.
{"formula": "AgAs2O6", "space_group": "C2/c", "property": "magnetic ground state among collinear orders", "method": {"name": "r²SCAN", "program": "dft", "known_error": "On insulators without a U in our tests, it told rightly whether a magnet has a net moment or is an antiferromagnet in 124 of 135, missed measured ordered moments by 0.4 μB on average, and gave an order to 9 of 22 that really have none. Its competing phases and elements may have used any of our builds. Put on one zero, their energies agreed within 0.13 meV per atom in nine of ten, but about one magnetic run in fifty ended in another state."}, "notes": ["The moments are spins alone, and a site's is that within a sphere whose radius is about 0.4 of its atom's shortest bond.", "A label such as O1 counts that element's sites, in the structure's order."], "caution": "Some of these results are doubtful; see the notes after them.", "structure": {"cell": {"a": 11.279, "b": 9.095, "c": 5.293, "beta": 109.81}, "sites": [["Ag", "4e", 0, 0.1248, 0.25], ["As", "8f", 0.2298, 0.4015, 0.241], ["O", "8f", 0.113, 0.0833, 0.6537], ["O", "8f", 0.1625, 0.497, 0.4467], ["O", "8f", 0.1704, 0.2352, 0.1939]], "relaxed_in": "r²SCAN", "starting_structure": "a calculated one from the Alexandria database"}, "values": {"magnetic_order": "antiferromagnetic", "kind_of_order_is_decided_in_this_method": true, "net_moment_μB_per_formula_unit": 0.0, "site_moments_μB": {"Ag": [0.45, -0.45], "O1": [0.09, -0.09], "O3": [0.03, -0.03]}, "list_of_orders": [{"order": "the ground state's order (spins opposed in all of the Ag–Ag pairs at 3.45 Å, none at 5.84 Å and all at 7.23 Å)", "energy_meV_per_magnetic_atom": -15.5}, {"order": "spins opposed in all of the Ag–Ag pairs at 3.45 Å, half at 5.84 Å and half at 7.23 Å", "energy_meV_per_magnetic_atom": -15.4}, {"order": "spins opposed in all of the Ag–Ag pairs at 3.45 Å, all at 5.84 Å and none at 7.23 Å", "energy_meV_per_magnetic_atom": -14.9}, {"order": "spins opposed in half of the Ag–Ag pairs at 3.45 Å, none at 5.84 Å and half at 7.23 Å", "energy_meV_per_magnetic_atom": -7.2}, {"order": "parallel spins", "energy_meV_per_magnetic_atom": 0}]}, "ground_state": {"method": "r²SCAN", "program": "dft", "energy_above_hull_meV_per_atom": 84}, "notes_on_the_results": {"notes": ["By their coarse meshes of k-points, the list's energies can be several meV off.", "In a separate calculation of its elastic constants at 0 K, a strain lowered the structure's energy, so it came out mechanically unstable. These values are for it undistorted.", "Started from a learned potential's guess instead, DFT relaxes the crystal into another form, with space group C2/c and 14.12 Å³ per atom, which is 9 meV per atom lower. That form is antiferromagnetic, with moments of up to 0.45 μB within atomic spheres.", "The crystal lies 84 meV per atom above another structure of this formula, one from our own calculations in space group C2/c too but with its atoms arranged differently.", "Spins are opposed in all of the Ag–Ag pairs at 3.49 Å. The spins form alternating (1 0 −1) layers, 2.6 Å apart.", "This is the lowest state found from 11 collinear starts. The list's distances and energies, per Ag, are from rougher runs with fewer k-points, on the structure relaxed from parallel spins. With the two compared states relaxed and with the full k-points, this state lies 19.5 meV per Ag below parallel spins. The list leaves out further states, from −6.6 up. In the list, the state at 0 is a metal.", "Without a U, the gap in r²SCAN of a compound with moments on an open d shell can be several times too narrow."]}}